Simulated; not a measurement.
{"material": "amorphous Ti₆₁Nb₃₉ oxide", "nominal_atomic_percent": {"Nb": 12.21, "O": 68.7, "Ti": 19.09}, "how_its_cells_were_made": "The learned potential PET-MAD-S 1.6 cooled 6 melts of about 99 atoms (starting temperature 3100 to 3700 K) at 68 to 82 K/ps, with its pressure corrected to DFT's, to 45% of their starting temperature, and then to 300 K in a few ps. VASP, in r²SCAN+rVV10 without spin, then relaxed each glass's atoms and volume at 0 K. Springs kept the hot anions from pairing. So fast a quench leaves more disorder than a real glass has, and the composition may really crystallise or unmix.", "cell": "Number 5 of 6. One cell's values scatter about the glass's.", "atoms_in_the_cell": {"Nb": 12, "O": 68, "Ti": 19}, "structure": {"method": "A learned potential's quench, last relaxed in r²SCAN+rVV10 by our DFT code.", "cubic_cell_side_angstrom": 10.822, "positions_angstrom": {"Nb": [[6.82, 9.31, 0.33], [5.23, 4.04, 2.79], [8.87, 4.15, 7.13], [7.93, 9.49, 7.61], [8.25, 4.92, 3.42], [5.47, 10.38, 4.97], [3.05, 10.31, 2.17], [9.77, 6.85, 9.58], [5.37, 3.46, 8.57], [2.29, 9.63, 8.73], [0.17, 3.13, 4.29], [10.34, 1.29, 8.14]], "O": [[6.54, 5.89, 3.78], [8.56, 5.97, 1.81], [3.53, 3.63, 1.97], [6.9, 0.52, 4.18], [8.29, 1.4, 1.65], [9.19, 10.74, 7.24], [2.01, 1.05, 2.76], [0.21, 2.08, 0.93], [8.93, 3.02, 3.66], [0.8, 7.78, 5.41], [1.85, 4.73, 7.37], [4.38, 4.69, 4.43], [0.91, 6.99, 2.46], [6.46, 10.11, 6.64], [5.42, 8.03, 0.14], [10.29, 3.68, 6.08], [3.8, 4.59, 9.13], [1.8, 9.62, 3.56], [8.8, 2.47, 7.96], [2.14, 3.54, 10.7], [4.24, 7.14, 3.06], [2.94, 8.6, 1.26], [0.75, 10.76, 9.07], [4.53, 3.99, 6.78], [5.94, 0.12, 0.46], [9.48, 0.69, 9.96], [0.33, 2.84, 8.94], [3.24, 0.85, 0.69], [6.37, 8.45, 4.61], [5.6, 1.6, 8.63], [6.61, 3.45, 4.32], [3.89, 10.32, 9.31], [2.12, 2.8, 5.31], [1.11, 3.5, 2.77], [5.93, 6.43, 6.13], [7.17, 3.94, 1.98], [1.46, 5.21, 4.69], [9.51, 5.55, 8.17], [2.91, 2.14, 8.04], [8.08, 6.61, 10.29], [6.52, 4.48, 9.67], [9.02, 7.09, 3.96], [0.58, 6.08, 10.21], [1.32, 8.69, 10.17], [10.69, 1.28, 4.11], [4.77, 2.82, 10.54], [8.87, 3.81, 10.76], [8.28, 7.92, 6.66], [3.27, 6.62, 5.78], [5.54, 2.2, 2.55], [4.05, 8.88, 5.32], [7.17, 8.36, 2.01], [6.87, 3.84, 7.21], [10.24, 7.85, 0.6], [0.68, 1.24, 6.72], [8.13, 5.19, 5.56], [9.7, 8.59, 8.92], [7.09, 9.32, 9.26], [2.41, 7.94, 7.9], [8.71, 9.57, 0.59], [2.93, 6.18, 0.49], [4.23, 0.78, 5.6], [2.3, 10.18, 6.84], [10.15, 4.97, 3.78], [0.49, 10.33, 1.23], [4.62, 10.25, 3.09], [5.25, 5.34, 1.19], [9.76, 9.36, 3.13]], "Ti": [[9.37, 2.07, 0.37], [7.56, 4.96, 0.33], [4.3, 7.17, 1.28], [2.38, 8.31, 6.11], [2.55, 1.37, 6.41], [6.0, 4.6, 5.69], [4.77, 7.2, 4.78], [1.33, 7.28, 0.66], [0.33, 6.56, 4.09], [4.71, 0.97, 10.24], [10.47, 9.79, 10.56], [2.79, 4.7, 5.81], [3.76, 4.43, 0.16], [0.29, 10.56, 3.11], [8.94, 8.05, 2.1], [1.93, 2.43, 1.51], [7.33, 1.95, 3.1], [1.98, 3.6, 8.77], [7.56, 7.17, 5.17]]}}, "density": {"method": "The volume that VASP's r²SCAN+rVV10 gave after the learned potential's quench.", "known_error": "It was 4% from the measured density (root mean square) in 45 oxide glasses and dense films.", "g_per_cm3": 4.08}, "thermal_conductivity": {"method": "Calculated by the harmonic theory of Allen and Feldman, in r²SCAN+rVV10 without spin, by our plane-wave PAW DFT code. That relaxed the cell's atoms again at its volume, to 0.003 eV/Å, and found its force constants by perturbation theory, at 500 eV and Γ. They were interpolated to 4×4×4 wavevectors, with the long-ranged forces of the Born charges. A mode's diffusivity sums its couplings to the others by the heat flux, and we gave that sum's delta function a Gaussian's standard deviation of 1.2 meV, which is four spacings of the lower half of the modes. The modes have Bose–Einstein statistics, and the structure is frozen at every temperature. Anharmonicity, the long free paths of sound waves, any electrons' heat and a film's interfaces are left out.", "known_error": "It usually reads low, and it failed its check on films. For about 55 bulk oxide glasses at room temperature, it gave a median 0.8 of the measured value, and 0.65 to 1.1 for eight in ten. About a quarter of those were measured as diffusivities, which we multiplied by our own heat capacities. For 19 oxide and nitride films the median was 0.8 too, but that range was 0.5 to 1.6, and it predicted the changes between one laboratory's films no better than assuming none. In–Zn and In–Ga–Zn oxides read 0.45 to 0.75, and no oxide of Hf or Zr could be checked. Other temperatures are nearly unchecked, and the cold values can be much lower still, as Si₃N₄'s was at 100 K.", "at_300_k_w_per_m_k": 0.932, "along_x_y_and_z_at_300_k_w_per_m_k": [0.945, 0.931, 0.921], "by_temperature_w_per_m_k": {"100 K": 0.448, "150 K": 0.632, "200 K": 0.765, "250 K": 0.862, "300 K": 0.932, "400 K": 1.02, "500 K": 1.07, "600 K": 1.11}}, "dielectric_response": {"method": "Perturbation theory in r²SCAN+rVV10 by our DFT code, on a shifted 2×2×2 mesh, with the ions' part from the harmonic modes at Γ. One soft mode can dominate that part in a cell.", "known_error": "These weren't themselves checked against measurements. In 356 oxide cells both constants were a median 2% above those of a method in VASP, whose static constant erred by about 25% against measured oxides. That one was 1.6 to 1.8 times too high for five of nine films with much La or Zr, and only 0.4 to 0.6 of the four highest measured constants, those of Nb₂O₅, SrTa₂O₆, LaLuO₃ and a bismuth borate.", "electronic_dielectric_constant": 5.09, "static_dielectric_constant": 26.3, "mean_born_charges_e": {"Nb": 6.34, "O": -2.6, "Ti": 5.32}}, "run_times": ["r²SCAN+rVV10 relaxation, perturbation theory with a field and Allen–Feldman sums in our DFT code (99 atoms): 527 s on 16 vCPUs (AMD EPYC)."]}